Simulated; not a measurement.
{"formula": "Cu3ScO6", "space_group": "Cmmm", "property": "relaxed structure and formation energy", "method": {"name": "r²SCAN", "program": "dft", "known_error": "On oxides and halides in our tests, it missed measured formation enthalpies by 0.07 eV per atom and volumes by 1% on average. Its competing phases and elements may have used any of our builds. Put on one zero, their energies agreed within 0.13 meV per atom in nine of ten, but about one magnetic run in fifty ended in another state."}, "notes": ["A learned potential took the relaxation's first steps, and DFT finished it. No distortion of lower symmetry was looked for, except any that an order of spins or orbitals brings, so the crystal may be unstable against one.", "The hull is built from a list of measured and predicted phases of these elements, in the same method. Most of those were relaxed by a learned potential and then loosely by DFT, which in a few left the potential's cell as it was.", "In our tests the cohesive energies of 22 transition metals missed by 0.4 eV per atom on average, and a compound carries its elements' errors in proportion.", "A label such as Cu1 counts that element's sites, in the structure's order.", "The formation energy is relative to fcc Cu, hcp Sc (ferromagnetic in r²SCAN, unlike the real metal; the moments lower that metal by about 40 meV per Sc atom) and O₂ molecules.", "Our list of phases has no other structure of this formula, so none was compared.", "Its gap is called direct or indirect in the zone of the magnetic cell, which is twice as large as the crystal's primitive cell and folds its bands.", "r²SCAN can choose the wrong magnetic order, or give one to a crystal that really has none."], "caution": "Some of these results are doubtful; see the notes after them.", "values": {"formation_energy_eV_per_atom": -1.382, "energy_above_hull_meV_per_atom": 51, "cohesive_energy_eV_per_atom": 4.66, "band_gap_eV": 0.47, "gap_is_direct": true, "least_direct_gap_eV": 0.47, "density_g_per_cm3": 5.43, "volume_Å3_per_atom": 10.14, "magnetic_order": "antiferromagnetic", "kind_of_order_is_decided_in_this_method": true, "net_moment_μB_per_formula_unit": 0.0, "dimensions_of_bonding": 3, "is_polar": false, "nearest_neighbours_Å": {"Cu–O": 1.8, "Sc–O": 2.11}, "neighbours": {"Cu1": "4 O at 1.80 Å [CuO₄ square, angles 84 to 96°]", "Cu2": "6 O (2 at 1.95 and 4 at 2.00 Å) [CuO₆ octahedron, angles 76 to 104°]", "Sc": "8 O (4 at 2.11 and 4 at 2.37 Å) [distorted ScO₈ cube]", "O1": "2 Cu at 1.95 Å and 2 Sc at 2.11 Å", "O2": "3 Cu (1 at 1.80 and 2 at 2.00 Å) and 1 Sc at 2.37 Å"}, "shortest_distances_of_other_pairs_Å": {"Cu–Cu": 3.14, "Sc–Sc": 3.14, "Cu–Sc": 3.32}, "lowest_mixture_of_other_formulas": [{"formula": "Cu3O4", "space_group": "P2_1/c", "share_of_atoms": 0.7, "formation_energy_eV_per_atom": -0.668, "structure_is_by_analogy": true}, {"formula": "Sc2O3", "space_group": "Ia-3", "share_of_atoms": 0.25, "formation_energy_eV_per_atom": -3.857, "structure_is_from": "the Materials Project"}, {"formula": "O2", "space_group": "C2/m", "share_of_atoms": 0.05, "formation_energy_eV_per_atom": -0.028, "structure_is_from": "the Materials Project"}], "energy_above_that_mixture_meV_per_atom": 51}, "structure": {"cell": {"a": 6.753, "b": 9.57, "c": 3.137}, "sites": [["Cu", "2a", 0, 0, 0], ["Cu", "4f", 0.25, 0.25, 0.5], ["Sc", "2b", 0.5, 0, 0], ["O", "4j", 0, 0.3525, 0.5], ["O", "8p", 0.1984, 0.1263, 0]], "relaxed_in": "r²SCAN", "before_relaxation": {"source": "a calculated one from the Alexandria database", "space_group": "Cmmm", "cell": {"a": 6.792, "b": 9.654, "c": 3.209}, "sites": [["Cu", "2a", 0, 0, 0], ["Cu", "4f", 0.25, 0.25, 0.5], ["Sc", "2b", 0.5, 0, 0], ["O", "4j", 0, 0.3515, 0.5], ["O", "8p", 0.2032, 0.1258, 0]]}}, "notes_on_the_results": {"notes": ["Through its 4 O, Cu1 shares edges with 2 Sc, and corners with 8 Cu (Cu–O–Cu 122°). Through its 6 O, Cu2 shares edges with 2 Cu and 4 Sc, and corners with 6 Cu (Cu–O–Cu 120 to 122°). Through its 8 O, Sc shares edges with 10 Cu and 2 Sc.", "Without a U, the gap in r²SCAN of a compound with moments on an open d shell can be several times too narrow."]}, "run_times": {"relaxation_and_ground_state": ["The learned potential PET-MAD, first guess at the structure, which DFT may not use (10 atoms): 9 s on 4 vCPUs (AMD EPYC).", "r²SCAN single point, 6 runs (10 atoms): from 7 s (105 k-points, spin-polarised) to 14 s (288 k-points, spin-polarised, light settings) on 4 vCPUs (AMD EPYC), summing to 60 s.", "r²SCAN single point, 8 runs (spin-polarised): from 8 s to 16 s (both of those: 20 atoms, 144 k-points, light settings) on 16 vCPUs (AMD EPYC), summing to 92 s.", "r²SCAN relaxation, 2 runs (spin-polarised): 11 s (10 atoms, 384 k-points, 6 steps) and 11 s (20 atoms, 5×5×5 k-mesh, 5 steps) on 16 vCPUs (AMD EPYC).", "r²SCAN single point with band energies, 3 runs (20 atoms, 192 k-points, spin-polarised): from 10 s (bands at 15 k-points) to 22 s (bands at 103 k-points) on 16 vCPUs (AMD EPYC), summing to 43 s.", "Together these used 46 vCPU-minutes."]}}